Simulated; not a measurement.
{"material": "amorphous SiO₂/largely crystalline HfO₂ with an oxide layer of 75% Zr and 25% Sr", "family": "dipole layers between amorphous silica and largely crystalline hafnia", "design": {"dopant": "Sr", "codopant": "Zr", "share": 75}, "added_cations_1e14_per_cm2": {"Sr": 1.81, "Zr": 5.44}, "method": "Learned potentials made this structure. NEP89 quenched the two films, and PET-MAD relaxed them, and then, with every mass set to 25 u, melted the middle of the stack at 5000 K, held it at 3200 K for 4.5 ps, cooled it to 1400 K in 9 ps and then to 100 K, and relaxed it. r²SCAN at 500 eV (PAW, Γ point, dipole correction) then relaxed it for up to 12 steps, towards 0.12 eV/Å. Atoms tagged 0 stayed where the potentials put them, and those tagged 2 moved as one body. The undoped stacks' and crystalline oxides' values were calculated beforehand in the DFT code, with the same PAW files. A threshold shift is the vacuum step of a blank, which is the same stack with a layer of HfO₂, less this stack's.", "check_against_measurements": "This method missed its check: for six elements, differences between mean shifts were 0.32 V off, where 0.25 was allowed and predicting no change gives 0.44. That supports a large change's direction, and not its size. The other quantities are unchecked. Measured with Sr alone, in other stacks: the most negative of five caps of unknown dose (Kirsch et al., Applied Physics Letters, 2008), whose shifts were 0.25 to 0.6 V in size (Sivasubramani et al., VLSI Symposium 2007). No measured shift was compared for Zr.", "limits": "There is no silicon channel, gate metal or fixed charge, and the layer was put at the interface by hand. The potentials have no explicit long-range electrostatics. PET-MAD's energies favour large dipoles more than r²SCAN's do, so it probably exaggerates differences between layers. The slab's free faces can set its gap. The melt's height is fixed by an assumed volume for each oxide, which the added thickness mostly repeats.", "note": "This is one small glass. Its step scatters from glass to glass by 0.6 to 1.2 V, depending on the layer, so only the mean of many is a prediction. A state's shares are as the DFT code divides it among the atoms, and another division would give other shares.", "zero_of_the_shifts": "The blank only adds HfO₂ to HfO₂, which should shift nothing, yet its vacuum step lies 0.26 ± 0.05 V from that of the stack with no layer, for an unknown cause. So the zero of these shifts is unsure by about that much, and those from the blank were mostly more negative than the measured ones.", "threshold_shift_of_all_cells_V": {"mean": -0.429, "standard_error": 0.064, "cells": 127, "mean_from_the_stack_with_no_layer": -0.161}, "r2SCAN": {"vacuum_step_hafnia_less_silica_eV": -1.712, "slab_gap_eV": 3.721, "highest_filled_state_shares": {"O": 0.94, "Si": 0.04, "Hf": 0.0, "Zr": 0.0, "Sr": 0.02}, "lowest_empty_state_shares": {"O": 0.39, "Si": 0.01, "Hf": 0.04, "Zr": 0.56, "Sr": 0.01}, "threshold_shift_V": 0.422, "largest_force_left_eV_per_angstrom": 0.514, "dopants": {"Sr": {"effective_coordination_number": 4.29, "oxygen_bond_angstrom": 2.485, "share_of_its_oxygens_on_Si": 0.62, "share_of_its_oxygens_on_Hf": 0.25}, "Zr": {"effective_coordination_number": 5.01, "oxygen_bond_angstrom": 2.067, "share_of_its_oxygens_on_Si": 0.36, "share_of_its_oxygens_on_Hf": 0.56}}, "Si_O_Si_bridges": 42, "oxygens_on_one_Si": 12, "O_O_bonds": 0}, "structure_from_the_learned_potentials": {"cell_angstrom": [10.5, 10.5, 29.0], "elements": "O O O Si O Si Si Si Si O O O Si O O Si O O Si O Si O O Si O Si O Si O Si O O O O O Si O O Si O Si O O O O O O Si O O O O O O O Si O Si Si Si Si O Si O O O O O Si O O O O Hf O Hf Hf O O O O O O O O O Hf Hf O O O Hf O Hf O O O O Hf O Hf O O O Hf O Hf Hf O O O O Hf Hf Hf O Hf Hf O Hf O O O Hf Hf Hf O O O Hf O Hf O O O O O O O O Hf O O O O Zr O O Zr O O O Sr Zr O Zr O O O Zr O O O Sr Zr O", "tags": "1010011110010111110000110000100011111101010100100001000111101011010101002212212212222111212111222221221121112122122111121111221212211121211112221111111111111111111111", "positions_angstrom": [[3.601, 10.102, 12.036], [8.64, 5.703, 7.508], [2.705, 9.937, 8.833], [5.654, 4.928, 6.698], [6.681, 10.021, 8.807], [5.984, 0.95, 9.103], [1.472, 2.951, 11.82], [0.19, 7.35, 16.145], [1.721, 4.819, 9.305], [6.353, 4.644, 8.144], [8.553, 8.902, 7.389], [0.204, 9.821, 11.952], [1.719, 0.686, 8.489], [7.756, 4.697, 16.101], [6.774, 6.352, 11.48], [0.178, 9.898, 10.34], [4.575, 0.863, 9.886], [9.441, 0.267, 14.049], [2.967, 1.622, 5.92], [2.766, 3.223, 5.609], [8.082, 9.222, 8.887], [2.188, 3.916, 7.978], [7.756, 7.895, 9.746], [0.33, 0.415, 13.112], [8.873, 7.211, 5.361], [7.969, 4.474, 8.355], [9.904, 9.843, 5.348], [2.728, 4.519, 6.562], [8.668, 4.823, 12.579], [0.227, 0.651, 5.89], [0.451, 7.987, 6.73], [4.494, 1.259, 5.426], [6.336, 3.942, 11.562], [9.196, 10.035, 9.728], [8.293, 4.615, 9.93], [2.491, 8.43, 9.285], [2.795, 2.11, 11.375], [4.204, 7.527, 12.977], [8.563, 2.838, 5.967], [1.924, 3.742, 13.218], [8.208, 5.837, 5.937], [6.918, 1.768, 10.204], [2.876, 1.287, 7.514], [5.16, 1.721, 12.261], [8.455, 3.114, 7.58], [5.592, 3.574, 5.832], [0.985, 3.83, 10.509], [9.53, 8.482, 6.176], [0.432, 0.506, 7.505], [6.58, 5.996, 5.89], [1.726, 0.815, 5.227], [0.921, 8.542, 9.828], [4.114, 5.325, 6.824], [0.811, 6.047, 8.516], [7.326, 1.817, 5.551], [7.134, 7.936, 11.245], [5.799, 8.834, 11.33], [3.983, 1.026, 11.384], [4.244, 8.599, 11.811], [1.43, 6.865, 7.264], [6.542, 2.319, 11.694], [1.761, 5.754, 6.113], [7.622, 4.962, 11.372], [2.973, 5.384, 10.057], [8.563, 4.352, 5.281], [0.937, 0.812, 9.912], [5.712, 1.647, 7.665], [3.49, 8.012, 10.473], [5.797, 2.002, 6.094], [8.173, 8.508, 12.324], [2.737, 7.598, 7.895], [9.898, 2.016, 5.586], [8.284, 3.097, 21.959], [9.758, 10.096, 23.344], [4.439, 8.452, 19.416], [9.759, 3.096, 23.344], [1.92, 8.346, 22.241], [7.406, 8.55, 16.35], [0.554, 4.844, 23.711], [3.033, 6.596, 21.956], [1.698, 1.279, 20.027], [5.754, 6.598, 21.762], [8.612, 1.347, 23.772], [3.361, 4.846, 23.77], [8.282, 6.599, 21.96], [2.518, 4.513, 16.224], [5.464, 3.118, 19.692], [8.155, 8.27, 18.341], [0.553, 8.347, 23.714], [4.378, 6.348, 17.847], [5.753, 10.096, 21.763], [5.512, 10.219, 19.672], [1.882, 6.572, 18.212], [0.442, 6.703, 19.619], [0.507, 3.095, 21.756], [5.802, 1.346, 23.719], [3.036, 3.096, 21.955], [8.613, 8.348, 23.773], [4.507, 3.095, 23.346], [4.711, 0.354, 17.758], [7.171, 1.347, 22.248], [3.36, 1.347, 23.769], [7.525, 1.268, 16.43], [4.35, 4.881, 19.91], [7.172, 4.847, 22.246], [9.917, 10.389, 17.654], [3.237, 8.134, 17.792], [0.468, 10.101, 19.597], [0.504, 10.095, 21.757], [6.887, 4.854, 20.055], [0.505, 6.597, 21.757], [8.614, 4.849, 23.771], [6.068, 10.066, 16.389], [7.169, 8.348, 22.249], [1.923, 4.845, 22.241], [4.321, 1.367, 19.995], [2.935, 4.789, 18.358], [2.988, 1.486, 18.341], [9.649, 5.046, 19.503], [4.504, 10.096, 23.347], [1.64, 8.39, 20.114], [9.988, 8.61, 15.345], [1.621, 4.887, 20.114], [5.578, 6.557, 19.628], [1.921, 1.347, 22.24], [9.758, 6.597, 23.343], [7.082, 6.55, 18.152], [5.802, 4.846, 23.716], [9.418, 3.026, 18.014], [4.505, 6.595, 23.346], [5.757, 3.095, 21.762], [8.233, 1.398, 18.433], [6.794, 10.291, 14.496], [6.905, 3.033, 18.279], [3.36, 8.346, 23.768], [9.648, 8.436, 19.682], [0.553, 1.347, 23.711], [6.914, 1.333, 20.104], [1.657, 3.14, 18.311], [6.913, 8.264, 20.078], [0.223, 3.159, 19.647], [3.032, 10.097, 21.956], [8.282, 10.097, 21.96], [5.801, 8.346, 23.721], [1.416, 0.124, 14.24], [8.278, 1.754, 14.669], [4.581, 8.633, 16.364], [4.183, 3.128, 18.067], [8.921, 5.195, 14.554], [1.913, 1.58, 16.3], [7.096, 10.056, 18.298], [9.83, 3.129, 14.949], [5.836, 6.564, 15.86], [8.202, 8.824, 14.287], [7.817, 6.828, 14.405], [1.47, 3.307, 15.23], [1.617, 8.185, 16.318], [7.603, 2.166, 12.888], [0.15, 5.995, 15.251], [8.089, 4.641, 18.185], [9.831, 7.086, 17.532], [0.363, 1.889, 12.424], [9.676, 1.284, 19.87], [4.146, 5.378, 11.925], [0.924, 10.205, 16.196], [2.052, 10.038, 18.023]]}, "structure_after_r2SCAN": {"cell_angstrom": [10.5, 10.5, 29.0], "elements": "O O O Si O Si Si Si Si O O O Si O O Si O O Si O Si O O Si O Si O Si O Si O O O O O Si O O Si O Si O O O O O O Si O O O O O O O Si O Si Si Si Si O Si O O O O O Si O O O O Hf O Hf Hf O O O O O O O O O Hf Hf O O O Hf O Hf O O O O Hf O Hf O O O Hf O Hf Hf O O O O Hf Hf Hf O Hf Hf O Hf O O O Hf Hf Hf O O O Hf O Hf O O O O O O O O Hf O O O O Zr O O Zr O O O Sr Zr O Zr O O O Zr O O O Sr Zr O", "tags": "1010011110010111110000110000100011111101010100100001000111101011010101002212212212222111212111222221221121112122122111121111221212211121211112221111111111111111111111", "positions_angstrom": [[3.686, 10.133, 12.037], [8.64, 5.703, 7.508], [2.681, 9.922, 8.834], [5.654, 4.928, 6.698], [6.681, 10.021, 8.807], [5.99, 0.949, 9.082], [1.646, 3.172, 11.707], [0.614, 7.885, 15.699], [1.787, 4.882, 9.256], [6.353, 4.644, 8.144], [8.553, 8.902, 7.389], [-0.052, 10.141, 11.989], [1.719, 0.686, 8.489], [8.161, 4.932, 15.554], [6.851, 6.351, 11.509], [0.137, 9.971, 10.373], [4.596, 0.836, 9.882], [9.826, 0.928, 14.198], [2.967, 1.622, 5.92], [2.766, 3.223, 5.609], [8.082, 9.222, 8.887], [2.188, 3.916, 7.978], [7.716, 7.832, 9.618], [0.454, 0.825, 12.966], [8.873, 7.211, 5.361], [7.969, 4.474, 8.355], [9.904, 9.843, 5.348], [2.728, 4.519, 6.562], [8.71, 4.789, 12.594], [0.227, 0.651, 5.89], [0.451, 7.987, 6.73], [4.494, 1.259, 5.426], [6.389, 3.935, 11.591], [9.185, 10.046, 9.702], [8.321, 4.613, 9.93], [2.469, 8.426, 9.315], [2.854, 2.152, 11.303], [4.326, 7.578, 12.997], [8.563, 2.838, 5.967], [2.246, 4.062, 12.956], [8.208, 5.837, 5.937], [6.929, 1.806, 10.125], [2.876, 1.287, 7.514], [5.239, 1.751, 12.239], [8.455, 3.114, 7.58], [5.592, 3.574, 5.832], [1.044, 3.967, 10.424], [9.53, 8.482, 6.176], [0.432, 0.506, 7.505], [6.58, 5.996, 5.89], [1.726, 0.815, 5.227], [0.927, 8.597, 9.978], [4.114, 5.325, 6.824], [0.811, 6.047, 8.516], [7.326, 1.817, 5.551], [7.161, 7.919, 11.132], [5.815, 8.786, 11.241], [4.044, 1.06, 11.381], [4.29, 8.632, 11.799], [1.43, 6.865, 7.264], [6.633, 2.3, 11.642], [1.761, 5.754, 6.113], [7.659, 4.943, 11.369], [3.08, 5.442, 9.943], [8.563, 4.352, 5.281], [0.943, 0.841, 9.914], [5.712, 1.647, 7.665], [3.451, 8.015, 10.532], [5.797, 2.002, 6.094], [8.299, 8.595, 12.013], [2.737, 7.598, 7.895], [9.898, 2.016, 5.586], [8.652, 3.721, 21.374], [10.126, 10.72, 22.758], [4.802, 9.077, 18.95], [10.128, 3.72, 22.759], [2.289, 8.97, 21.655], [7.805, 9.218, 15.881], [0.922, 5.468, 23.126], [3.402, 7.22, 21.371], [2.01, 2.042, 19.37], [6.123, 7.222, 21.177], [8.981, 1.971, 23.187], [3.73, 5.47, 23.185], [8.65, 7.223, 21.375], [3.288, 5.262, 15.615], [5.784, 3.714, 19.142], [8.518, 8.909, 17.793], [0.921, 8.971, 23.129], [4.711, 7.032, 17.357], [6.122, 10.72, 21.178], [5.814, 10.855, 19.12], [2.19, 7.156, 17.633], [0.77, 7.294, 19.05], [0.876, 3.719, 21.171], [6.17, 1.97, 23.134], [3.404, 3.72, 21.37], [8.982, 8.972, 23.187], [4.876, 3.719, 22.761], [4.966, 0.96, 17.21], [7.539, 1.971, 21.662], [3.729, 1.971, 23.184], [7.769, 1.865, 15.803], [4.739, 5.503, 19.34], [7.541, 5.471, 21.661], [10.116, 10.867, 17.187], [3.494, 8.784, 17.404], [0.754, 10.707, 19.041], [0.873, 10.719, 21.172], [7.26, 5.46, 19.494], [0.874, 7.221, 21.172], [8.982, 5.473, 23.186], [6.335, 10.603, 15.819], [7.537, 8.972, 21.664], [2.291, 5.468, 21.655], [4.636, 1.976, 19.455], [3.357, 5.45, 17.775], [3.312, 2.083, 17.722], [10.004, 5.626, 18.952], [4.873, 10.72, 22.762], [2.038, 8.982, 19.498], [10.345, 9.026, 14.819], [2.001, 5.438, 19.519], [5.97, 7.191, 19.042], [2.29, 1.97, 21.655], [10.126, 7.221, 22.758], [7.462, 7.139, 17.56], [6.171, 5.469, 23.131], [9.721, 3.595, 17.478], [4.874, 7.219, 22.761], [6.125, 3.719, 21.177], [8.527, 1.975, 17.882], [6.796, 10.367, 13.92], [7.207, 3.629, 17.724], [3.728, 8.97, 23.183], [10.019, 9.027, 19.187], [0.921, 1.971, 23.126], [7.247, 1.956, 19.549], [1.88, 3.94, 17.436], [7.3, 8.858, 19.508], [0.604, 3.767, 19.017], [3.401, 10.72, 21.371], [8.65, 10.721, 21.374], [6.169, 8.97, 23.136], [1.777, 0.469, 13.769], [8.746, 2.715, 14.339], [4.831, 9.235, 15.933], [4.477, 3.716, 17.548], [9.319, 5.811, 14.249], [2.297, 2.101, 15.781], [7.369, 10.679, 17.764], [10.401, 3.85, 14.629], [5.664, 7.156, 15.045], [8.486, 9.331, 13.861], [8.102, 7.318, 14.193], [1.92, 4.006, 15.081], [1.964, 8.821, 15.856], [7.852, 2.118, 12.649], [0.665, 6.462, 14.93], [8.41, 5.237, 17.679], [10.186, 7.665, 17.055], [0.407, 2.279, 12.283], [9.998, 1.883, 19.307], [4.2, 5.42, 11.851], [1.16, 10.762, 15.679], [2.292, 10.668, 17.53]]}, "run_times": ["melt and quench of 2 cells with the learned potential PET-MAD, 64 runs (166 atoms): 2,000 to 5,212 s each on 4 vCPUs (AMD EPYC, Intel Xeon).", "r²SCAN relaxation, 128 runs (166 atoms): 101 to 847 s each on 16 vCPUs (AMD EPYC, Intel Xeon).", "HSE06 single point, 4 runs (166 atoms): 490 to 643 s each on 16 vCPUs (AMD EPYC)."]}